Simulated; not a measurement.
{"formula": "Ag2SiS3", "space_group": "Cmc2_1", "property": "lattice thermal conductivity", "of": {"temperature_K": 600}, "method": {"name": "the phonons' Boltzmann equation with three-phonon, four-phonon and isotope scattering, and wave-like tunnelling between branches, on forces from r²SCAN", "program": "The DFT code, phono3py 4.13 and FourPhonon 1.3, with our own scripts for the force constants", "known_error": "In our tests near 300 K, some in PBEsol, crystals that were too anharmonic for this method or had imaginary modes came out at 0.3 to 4 times the measured value."}, "notes": ["The crystal is taken as perfectly ordered, and any mixing of its elements on one kind of site, as in a solid solution, would usually lower the conductivity, and greatly if their masses differ widely.", "An element's sites are numbered in the order in which the structure lists them.", "Wavevectors q are in the reciprocal axes of the conventional cell.", "The remaining notes are on the crystal's structure and ground state.", "r²SCAN puts Cu's and Ag's filled d levels too high, so such a compound's gap is typically 0.6 to 1.1 eV too narrow, and can close."], "caution": "Some of these results are doubtful; see the notes after them.", "values": {"conductivity_W_per_m_K": null}, "structure": {"cell": {"a": 11.546, "b": 7.055, "c": 6.28}, "sites": [["Ag", "8b", 0.1482, 0.1353, 0], ["Si", "4a", 0, 0.3463, 0.472], ["S", "4a", 0, 0.3707, 0.8288], ["S", "8b", 0.1537, 0.2077, 0.3953]], "relaxed_in": "r²SCAN", "starting_structure": "a calculated one from the Open Quantum Materials Database"}, "ground_state": {"method": "r²SCAN", "program": "dft", "energy_above_hull_meV_per_atom": 12, "magnetic_order": "none"}, "notes_on_the_results": {"notes": ["The conductivity isn't settled, since at 600 K the calculated widths of its phonons are on average 38.5% of their frequencies, counting none as over 100%, and we trust this perturbation theory only up to 8%. Without four-phonon scattering, whose calculated rates are unsure once they are so high, the mean width would be 18.4%. The fitted force constants give no imaginary phonon.", "The solution itself came to 0.39 W/(m K), as a mean over directions. That and the figures below may be far off, and count as no values. In our tests, crystals that were too anharmonic mostly came out at 0.4 to 0.9 times their measured conductivities, but CuI at 4 times. The force constants were fitted to the forces in 118 randomly displaced supercells, with Born charges found by perturbation theory with r²SCAN.", "By direction, the solution came to 0.35 W/(m K) along a, 0.40 along b and 0.41 along c.", "The heat capacity is 1.88 MJ/(m³ K). In displacements as large as classical thermal motion's, the cubic forces are 29% of the harmonic ones. The strongest bonds set that figure, which says little of a loosely held atom. Over all the modes, most of which carry little heat, the phonons' widths are on average 38.5% of their frequencies, and would be 18.4% without four-phonon scattering. Four-phonon collisions make 53% of the scattering of those that carry the heat.", "Half of the heat is carried by phonons below 138 cm⁻¹, and nine tenths below 503, in a spectrum that reaches 605 and whose widest gap runs from 440 to 485. Half is carried by free paths of over 0.28 nm, in modes that hold 4.3% of the heat capacity. Half is carried by phonons that are faster than 1.4 km/s, and half by those that live longer than 0.22 ps. These medians follow whichever modes still carry the heat, so more scattering can raise them.", "By frequency, in steps of 100 cm⁻¹ from zero, the shares of the heat are 44, 18, 8, 12, 7 and 10%. By branch, counted from the lowest at each wavevector, the first 6 carry 8, 16, 5, 5, 1 and 1%, and the other 30 together 64%.", "These are the 8 modes with the largest shares of the heat on this mesh of 810 wavevectors, each with its number of equivalent wavevectors, its frequency, speed and lifetime, and their joint share: branch 2 at q = (0, 0, 1/9), ×2, 10 cm⁻¹, 1.7 km/s, 14 ps, 4.8%; branch 2 at q = (0, 1/9, 0), ×2, 9 cm⁻¹, 1.6 km/s, 8.3 ps, 2.4%; branch 3 at q = (0, 1/9, 0), ×2, 24 cm⁻¹, 4.3 km/s, 1.0 ps, 2.0%; branch 2 at q = (0, 1/9, 1/9), ×4, 16 cm⁻¹, 1.9 km/s, 2.9 ps, 2.0%; branch 1 at q = (1/5, 0, 0), ×2, 11 cm⁻¹, 1.8 km/s, 4.5 ps, 1.7%; branch 4 at q = (1/5, 1/9, 0), ×4, 30 cm⁻¹, 3.3 km/s, 0.71 ps, 1.5%; branch 4 at q = (0, 0, 1/9), ×2, 25 cm⁻¹, 3.2 km/s, 1.0 ps, 1.3%; branch 2 at q = (1/5, 0, 0), ×2, 11 cm⁻¹, 1.9 km/s, 2.4 ps, 1.1%. The modes nearest Γ also stand for the longer waves that the mesh misses, so their shares, and those of the lowest frequencies, depend on the mesh. The four-phonon rates are sampled at random, so the lifetime and share of a mode that is scattered mostly that way can be far off.", "It would be 31% higher without four-phonon scattering, the same with one isotope of each element, and the same by relaxation times, which treat every collision as resisting the flow. Tunnelling between modes gives 84% of it, or 0.32 W/(m K), which is left out of the shares of the heat above. In grains of 100 nm, whose walls scatter every phonon, it is 0.39 W/(m K), or 100% as much. Of the heat in those grains, tunnelling aside, half is carried below 140 cm⁻¹ and nine tenths below 504, and the lowest three branches carry 27%. With the bulk crystal's tunnelling, the conductivity within such a grain is 0.35 W/(m K) along a, 0.40 along b and 0.40 along c. Tunnelling isn't calculated again for the mean values without four-phonon scattering, with one isotope of each element and in grains, but is held at 0.32 W/(m K).", "By the fitted force constants, the lowest optical mode at Γ is 24 cm⁻¹, with 89% of its kinetic energy on Ag and 10% on S (10% on S2); and the lowest mode of the waves that double the cell, at q = (1/2, 1/2, 0), is 12 cm⁻¹, with 84% of its kinetic energy on Ag and 16% on S (10% on S2). Under 40 cm⁻¹ the fit can be off by tens of cm⁻¹, and can hide a weak instability.", "At 600 K its phonons are strongly damped. Heat then also shifts their frequencies, which is left out, and can change the value by a third or more.", "In its harmonic spectrum, by frozen waves, a mode at Γ or on the zone's boundary is too soft, beside the calculation's noise, to be sure of its frequency or that it's real.", "The remaining notes are on the crystal's structure and ground state.", "Another structure of this formula, one from the Materials Project in space group P2_1/c, lies 9 meV per atom below the crystal."]}, "run_times": {"this_property": ["Drawing of randomly displaced supercells: 2 s on 4 vCPUs (AMD EPYC).", "r²SCAN single point, 102 runs: from 8 s (36 atoms, 12 k-points) to 29 s (60 atoms, 16 k-points) on 16 vCPUs (AMD EPYC), summing to 27 min.", "r²SCAN single point, 20 runs (36 atoms): from 18 s (2×2×2 k-mesh) to 30 s (9 k-points) on 4 vCPUs (AMD EPYC), summing to 8.1 min.", "r²SCAN DFPT permittivity and Born charges with their ground state (12 atoms, 72 k-points, further k-points of its own for the field's response): 30 s on 16 vCPUs (AMD EPYC).", "phono3py and FourPhonon, phonon Boltzmann transport with three-phonon scattering and randomly sampled four-phonon processes, after a fit of force constants to given forces (12 atoms, 810 three-phonon q-points): 5.4 min on 16 vCPUs (AMD EPYC).", "Together these used 9.2 vCPU-hours."]}}